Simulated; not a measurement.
{"formula": "La2NiRuO6", "space_group": "P2_1/c", "property": "magnetic ordering temperature, exchange couplings and magnons", "method": {"name": "r²SCAN+U (U = 2.4 eV on Ni) fit to collinear orders' energies, with a classical Monte Carlo", "program": "The DFT code and UppASD 6.0.2", "known_error": "On oxides and fluorides with a U it was mostly too low, and came within a quarter of the measured ordering temperature for 7 of 9 in our first test but only 1 of 11 in a second, where it gave 0.1 to 2 times the measured one, and it was far too high for a ferromagnetic iodide."}, "notes": ["These values belong to the calculated collinear order, which may well not be the real one, and another order would have others.", "The couplings are from the energies of collinear orders, with the relaxed crystal held. 12 runs were made, in cells of up to 40 atoms. The k-meshes have 36 to 72 points.", "The Curie–Weiss temperature is much rougher than an ordering temperature, and can have the wrong sign where couplings compete.", "A coupling's neighbours are the number of such pairs that an atom of its first site has, on average.", "With the same couplings, quantum spins S would have mean-field and Curie–Weiss temperatures (S + 1)/S times as large as these classical ones.", "With a U the couplings and magnons may still be too strong. Classical spins order too low, which can hide that in the temperature.", "The remaining notes are on the crystal's structure and ground state.", "r²SCAN+U can choose the wrong magnetic order, or give one to a crystal that really has none."], "caution": "The crystal's structure or ground state is in some doubt; see the notes after the results.", "structure": {"cell": {"a": 5.593, "b": 5.587, "c": 9.651, "beta": 125.22}, "sites": [["La", "4e", 0.2595, 0.0514, 0.7512], ["Ni", "2a", 0, 0, 0], ["Ru", "2d", 0.5, 0, 0.5], ["O", "4e", 0.1689, 0.0083, 0.2534], ["O", "4e", 0.2497, 0.6992, 0.0411], ["O", "4e", 0.3441, 0.2113, 0.0482]], "relaxed_in": "r²SCAN+U (U = 2.4 eV on Ni)", "starting_structure": "a measured one from the Crystallography Open Database"}, "values": {"curie_temperature_K": 76, "mean_field_temperature_K": 103, "curie_weiss_temperature_K": -80, "model_keeps_the_order": true, "magnon_bandwidth_meV": 38, "mean_spins_with_what_they_induce_μB": {"Ni": 2.0, "Ru": 2.0}, "chief_couplings": [{"pair": "Ni–Ru", "distance_Å": 3.95, "neighbours": 6, "spins": "opposed", "J_meV": -3.87}, {"pair": "Ru–Ru", "distance_Å": 5.58, "neighbours": 2, "spins": "parallel", "J_meV": 2.04}, {"pair": "Ru–Ru", "distance_Å": 5.58, "neighbours": 4, "spins": "parallel", "J_meV": 1.38}, {"pair": "Ni–Ni", "distance_Å": 5.59, "neighbours": 2, "spins": "parallel", "J_meV": -2.39}]}, "ground_state": {"method": "r²SCAN+U", "program": "dft", "energy_above_hull_meV_per_atom": 0, "magnetic_order": "ferrimagnetic"}, "notes_on_the_results": {"notes": ["They are fitted to E = −Σ J e·e over pairs of unit vectors, so a positive J favours parallel spins. There are 7 couplings, out to 5.6 Å, which take in those of longer bonds. Of the couplings, 1 is too small to tell from none, and taken as none. The fit misses the energies by 0.09 meV per spin, where those energies span 23 meV per spin.", "All of one atom's couplings add up to: Ni +18.4, Ru +32.8 meV. In such a sum each counts as positive where it favours this order. In the model, parallel spins lie 23 meV per spin above this order, with the structure held.", "In the model this order is stable against every small turn, so no spiral, canting or other order lies lower.", "The magnons are from linear spin-wave theory without anisotropy, and long waves travel at 9.8 km/s in the fastest direction and 8.0 in the slowest.", "The remaining notes are on the crystal's structure and ground state.", "Against the structure on which the magnetic orders were first compared, the lowest one's relaxation shifts atoms by up to 0.06 Å.", "The crystal has moments on Ru, which has no U, and in our tests on such compounds so narrow a gap in r²SCAN+U was typically a seventh of HSE06's.", "The ground state leaves out spin–orbit coupling, which is strong on Ru, and can change or remove the moments, and with them the order and any gap."]}, "run_times": {"this_property": ["r²SCAN+U single point, 12 runs (spin-polarised): from 20 s (20 atoms, 72 k-points) to 2.5 min (40 atoms, 36 k-points) on 16 vCPUs, summing to 11 min.", "UppASD, classical Heisenberg Monte Carlo temperature scan with the model's ground state and spin waves (4 spins and 20 couplings per cell, supercells of some thousands of spins): 13 s on 16 vCPUs (Intel Xeon).", "Together these used 2.9 vCPU-hours."]}}